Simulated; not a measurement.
{"formula": "Na3AgO2", "space_group": "Ibam", "property": "point defect", "of": {"defect": "C on O's site"}, "method": {"name": "HSE06 supercell at one k-point, with the atoms held where r²SCAN left them after a search in PBEsol, and corrected for its size", "program": "VASP 6.6.1, with our DFT code for the band gap and the permittivities, and pydefect 0.10.1 for the correction"}, "notes": ["Charges from +4 to −2 were calculated, in a supercell of 60 atoms whose images lie 10.2 Å apart. There, at one mean-value k-point, away from Γ, VASP relaxed 30 defect structures with PBEsol, and then, with r²SCAN, the best at each charge that the defect held. A relaxation stops, often at its first step in the second functional, once it is predicted to gain under 4 meV more in the first or 8 meV in the second, and that gain is counted. One that runs out of steps may have up to 50 meV left. The size correction (after Kumagai and Oba) uses a static permittivity of 6.8 to 7.1 by axis.", "Each charge's spin was chosen at a k-point that splits degenerate levels, and in PBEsol unless another came close there, so a higher one may be the true one. Only the nearest neighbours are listed, so longer bonds may be left out.", "The remaining notes are on the crystal's structure and ground state.", "r²SCAN puts Cu's and Ag's filled d levels too high, so such a compound's gap is typically 0.8 to 1.5 eV too narrow, and can close."], "caution": "Some of these results are doubtful; see the notes after them.", "structure": {"cell": {"a": 5.432, "b": 10.843, "c": 5.882}, "sites": [["Na", "4a", 0, 0, 0.25], ["Na", "8g", 0, 0.2604, 0.25], ["Ag", "4d", 0.5, 0, 0], ["O", "8j", 0.2258, 0.1353, 0]], "relaxed_in": "r²SCAN", "starting_structure": "a measured one from the Crystallography Open Database"}, "values": {"host_band_gap_eV": 2.28, "stable_charges": [1, 0], "transition_levels": [{"charges": "+1/0", "above_valence_band_eV": 1.06, "below_conduction_band_eV": 1.21}]}, "ground_state": {"method": "r²SCAN", "program": "our DFT code", "energy_above_hull_meV_per_atom": 0, "magnetic_order": "none"}, "notes_on_the_results": {"notes": ["VASP then ran HSE06 on three of the defect's structures and on the perfect cell, with the atoms held. Those are the states that were stable in r²SCAN or might become so, and the hybrid hasn't tested any other charge. The valence-band top is the perfect cell's highest level, moved by r²SCAN's step from its k-point to the true top, and the gap of 2.3 eV is HSE06's by our DFT code.", "As the Fermi level rises through the gap, the defect's charge goes from +1 to 0. (+1/0) lies 1.06 eV above the valence-band top and 1.21 eV below the conduction-band bottom. No negative state was found to be stable in the gap (though the crossing (0/−1) lies only 0.04 eV inside the conduction band).", "Counting from the valence-band top, the study from r²SCAN's energies, in the same gap, has (+1/0) at 1.02 eV; (0/−1) at 1.99 eV.", "At a charge of 0, with two unpaired electrons and 73% of the atoms' spin on one C and one O, it has 1 O at 1.30 Å, 1 Ag at 2.07 Å and 2 Na at 2.53 Å, where O had 1 Ag at 2.09 Å and 6 Na at 2.35 to 2.41 Å (of which 4 Na are now 2.56 to 2.73 Å away), and one O atom has moved 3.0 Å towards the defect's site. At a charge of +1, with one unpaired electron and 70% of the atoms' spin on one C and one O, it has 1 O at 1.24 Å, 1 Ag at 2.01 Å and 1 Na at 2.54 Å, where O had 1 Ag at 2.09 Å and 6 Na at 2.35 to 2.41 Å (of which 5 Na are now 2.60 to 2.86 Å away), and lies 0.3 Å off the site, and one O atom has moved 3.1 Å towards the defect's site.", "At a charge of +1, HSE06 leaves a force of 1.3 eV/Å, net of any in the perfect cell, on an atom, so that state might gain up to some tenths of an eV by relaxing.", "The remaining notes are on the crystal's structure and ground state.", "Learned potentials relaxed some other structures of this formula and put them higher, and DFT didn't calculate them, so one may still be lower."], "on_the_method": {"known_error": "Only two deep acceptors' levels were checked, which were 0.06 and 0.13 eV deeper than measured."}}, "run_times": {"this_property": ["Our DFT code, r²SCAN single point (12 atoms, 72 k-points): 8 s on 4 vCPUs (AMD EPYC).", "Our DFT code, HSE06 single point with band energies (12 atoms, 75 k-points, bands at 1 k-point): 37 s on 16 vCPUs (AMD EPYC).", "Our DFT code, r²SCAN single point with band energies (12 atoms, 135 k-points, bands at 4 k-points): 12 s on 4 vCPUs (AMD EPYC).", "Our DFT code, r²SCAN DFPT Γ-point phonons, permittivity and Born charges with their ground state (12 atoms, 96 k-points, further k-points of its own for the field's response): 38 s on 16 vCPUs (AMD EPYC).", "pydefect, finite-size charge corrections, 32 runs: 2 to 3 s each on 4 vCPUs, summing to 70 s.", "Its runs, timed or not, include those on the perfect crystal, and the semilocal search for the defect's structures."]}}